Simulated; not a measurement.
{"step": "SiCl3F* → SiCl2F* + Cl*", "face": "hexagonal MoSi₂(10-11)", "about": "Part of a network of reactions for the thermal atomic layer deposition of MoSi2 on itself. The slab was cut from the crystal at rev-vdW-DF2's lattice (a = 4.612, c = 6.600 Å), and is 6.8 Å thick, with its lowest 45% of atoms held and Si outermost. In rev-vdW-DF2 it had the lowest surface energy, by only 0.7%, of 24 endings of 6 low-index faces that aren't polar, each in its smallest cell, at chemical potentials midway between those of the film's equilibria with its two neighbouring solids. In rev-vdW-DF2's tests of this slab with Cl, CO and an adatom, a finer k-mesh than the energies' moved an energy of adsorption by up to 0.02 eV (1.5%), a wider cell (where the site was the same) by 0.02 eV (1.3%), and more held layers by 0.03 eV (2.0%), where the percentages are of those energies' mean size. The solid MoSi2 of a cycle's reactions is the usual form, against which this one's static energy is +0.028 eV an atom in rev-vdW-DF2. The film is taken to be this form of the crystal, though it may grow in another, or be amorphous.", "method": "Plane-wave PAW DFT in our DFT code. rev-vdW-DF2 made the structures and vibrations, from starts that learned potentials proposed, and r²SCAN+rVV10, optB88-vdW and RPBE are single points on those structures. optB88-vdW is close kin to rev-vdW-DF2, so their agreement shows little, and RPBE has no dispersion, so it binds large fragments too weakly. A star marks what is adsorbed. Each fragment is alone in its cell on a clean face, where a film that grows is crowded and rough. Energies are electronic, with no zero-point energy unless they say so. The slab is Mo18Si42, with its lowest 27 atoms held, in a cell of 1.07 nm² by 25 Å, with a dipole correction. Its k-mesh is 2×2 shifted for structures and 3×3 for energies, which are extrapolated from a Gaussian smearing of 0.2 eV. Each energy had a search for lower electronic states. rev-vdW-DF2's also tested for a magnet, and the other methods have spin only where it found one. Wavenumbers are with the slab held still, so by the reduced mass the stretch of a bond to one of its atoms is too low, by up to about half where that atom is much the lighter. Reactants and products are each at their lowest found, and apart, from runs that aren't among those timed here. For a metal complex that any cycle doses, a whole silane, H2, O2, O3 and N2O, that is only among the forms in which it lands from the gas. Free molecules and solids were relaxed in rev-vdW-DF2 too, in cells and meshes of their own, and each method has one cutoff for them and the slab. Atoms count as bonded within 1.22 times the sum of their covalent radii plus 0.1 Å, and hollows of different stacking aren't told apart.", "search": "The learned potential PET-MAD began 18 scans and 40 guesses with the bonds half made, and refined the lowest, which it also tried at 24 other places. Another learned potential climbed from 32 copies of the lowest tops. DFT tried 4 of the lowest paths, and a lower one may exist. Moves between sites and conformers are taken to be faster than the step. One calculator jumped between all these structures, which is the likely cause of any warning on its trajectory's energy.", "known_errors": ["Against 15 barriers of small molecules on Ru, Rh, Ir and NiAl, derived from measurements (three are those of functionals that match molecular beams, one of them RPBE), the mean absolute error was 0.41 eV (46% of the mean size) in rev-vdW-DF2, 0.50 (55%) in r²SCAN+rVV10, 0.35 (39%) in optB88-vdW and 0.16 (18%) in RPBE. On average rev-vdW-DF2 put the 7 from the gas 0.56 eV (77%) too low, the 5 splittings on the surface 0.29 eV (31%) too low and the 3 recombinations 0.28 eV (22%) too high. In rev-vdW-DF2, 29 differences between them of over 0.2 eV (0.87 on average) were 58% off, and 86% had the right sign. So rev-vdW-DF2 missed our pass mark (0.2 eV and 25%, with differences under 50% off and 85% right in sign). RPBE met it. Trends between faces are barely tested. No measured case had a halogen, a precursor or a large ligand, or was on Mo or a silicide.", "A random 162 steps were searched again on PET-MAD alone, about three times as hard and from another seed. In rev-vdW-DF2 its top was over 0.1 eV lower (about 14% of a typical barrier) in 24, and that much higher in 11. Only 10 of the lower ones were converged saddles that lead to the products, and those were at most 0.5 eV lower.", "As a test of the program alone, VASP made r²SCAN+rVV10 single points on the same structures for 1099 steps of smaller fragments without spin. Its barriers differed from our DFT code's by a mean 0.004 eV (0.6% of their mean size), and by at most 0.03."], "outcome": "The top is a saddle that was converged on DFT's forces, with a negative curvature along its mode. DFT relaxations from its two sides gave the structures before and after it. Those could stop at 0.05 eV/Å, so either may be a shelf and no true minimum.", "top_above_the_reactants_eV": {"rev-vdW-DF2": 0.81, "r²SCAN+rVV10": 0.91, "optB88-vdW": 0.87, "RPBE": 1.01, "range": "0.20 eV, 22% of their mean size (0.10 eV without RPBE)"}, "top_above_the_free_molecule_eV": {"rev-vdW-DF2": 0.4, "r²SCAN+rVV10": 0.49, "optB88-vdW": 0.35, "RPBE": 1.23, "range": "0.88 eV, 143% of their mean size (0.14 eV without RPBE)", "signs": "agree"}, "reaction_energy_eV": {"rev-vdW-DF2": -0.86, "r²SCAN+rVV10": -0.91, "optB88-vdW": -0.77, "RPBE": -0.25, "range": "0.66 eV, 95% of their mean size (0.14 eV without RPBE)", "signs": "agree"}, "rates": {"about": "By transition-state theory, at kT/h over the highest in free energy of the top and the two sides, with no tunnelling, diffusion or count of equivalent paths. Where two fragments meet, a constant is per site, and is to be multiplied by both coverages. The adsorbate's atoms vibrate harmonically on a rigid slab, with imaginary modes and those under 50 cm⁻¹ raised to that, which understates the entropy of what is loosely bound.", "°C": [200, 300, 400], "forward": {"rev-vdW-DF2_zero_point_change_to_the_top_eV": -0.03, "rev-vdW-DF2_prefactor_over_the_top_at_300_°C_per_s": "1.2e+12", "log10_rate_constant_per_s": {"rev-vdW-DF2": [3.7, 5.2, 6.2], "r²SCAN+rVV10": [2.7, 4.3, 5.5], "optB88-vdW": [3.1, 4.7, 5.8], "RPBE": [1.6, 3.4, 4.7], "range": [2.1, 1.8, 1.5], "range_without_RPBE": [1.0, 0.9, 0.7]}}, "backward": {"rev-vdW-DF2_zero_point_change_to_the_top_eV": 0.0, "rev-vdW-DF2_prefactor_over_the_top_at_300_°C_per_s": "7.0e+12", "log10_rate_constant_per_s": {"rev-vdW-DF2": [-5.0, -1.8, 0.3], "r²SCAN+rVV10": [-6.5, -3.1, -0.7], "optB88-vdW": [-4.6, -1.6, 0.6], "RPBE": [-0.6, 1.8, 3.4], "range": [5.9, 4.9, 4.1], "range_without_RPBE": [1.9, 1.5, 1.3]}}, "from_the_gas": {"about": "Of an ideal gas that is trapped at every collision, and then either leaves or takes this step, on 15 sites a nm².", "collisions_per_site_and_s_at_10_Pa": [6500.0, 5900.0, 5500.0], "log10_chance_per_collision": {"rev-vdW-DF2": [-8.6, -7.7, -7.0], "r²SCAN+rVV10": [-9.6, -8.5, -7.7], "optB88-vdW": [-8.1, -7.3, -6.7], "RPBE": [-17.4, -15.0, -13.2], "range": [9.3, 7.7, 6.5], "range_without_RPBE": [1.5, 1.2, 1.0]}}}, "in_rev-vdW-DF2": {"apart": {"SiCl3F*": "no bond to the slab", "Cl*": "Cl to 1 Mo and 1 Si", "SiCl2F*": "Si to 1 Mo"}, "along_the_path": {"before": {"eV_against_the_top_on_the_structures_mesh": -0.72, "parting_Si2–Cl3_Å": 2.03, "bonded": "no bond to the slab"}, "top": {"eV_against_the_top_on_the_structures_mesh": 0.0, "parting_Si2–Cl3_Å": 2.25, "bonded": "Si to 1 Si; Cl to 1 Si"}, "after": {"eV_against_the_top_on_the_structures_mesh": -1.14, "parting_Si2–Cl3_Å": 3.58, "bonded": "Si to 1 Si; Cl to 1 Si"}}, "at_the_top": {"bonds_to_the_slab_Å": {"Si2–Si(s)": [2.63], "Cl3–Si(s)": [2.48]}, "own_bonds_Å": {"F1–Si2": 1.61, "Si2–Cl3": 2.25, "Si2–Cl4": 2.09, "Si2–Cl5": 2.08}, "bader_charge_e": -0.32, "bader_charges_e": {"F1": -0.86, "Si2": 2.63, "Cl3": -0.67, "Cl4": -0.71, "Cl5": -0.72}, "work_function_eV": {"clean": 5.07, "with_it": 5.66}, "largest_move_of_a_slab_atom_Å": 0.15, "wavenumbers_cm-1": "72i 23 31 44 67 80 139 173 204 234 259 326 459 493 821", "structure_Å": "F1 0.00 0.00 2.49; Si2 -1.60 0.21 2.56; Cl3 -2.50 2.16 1.91; Cl4 -1.66 0.88 4.54; Cl5 -2.87 -1.43 2.75; Si(s) -1.63 -0.26 -0.03; Si(s) -2.78 2.09 -0.55"}}, "notes": ["SiCl3F* is taken as it lands from the gas, with no full bond from its Si to the slab. A form with one may be much lower, and may be the one in which it lands on another face.", "In RPBE the reactant lies above the free molecule at this structure, so that method's rates here mean little."], "run_times": ["a search for a fragment's poses with the learned potential PET-MAD (65 atoms): 330 s on 16 vCPUs (Intel Xeon).", "a search for a step's saddles with the learned potential PET-MAD (65 atoms): 1,115 s on 16 vCPUs (Intel Xeon).", "rev-vdW-DF2 search for a saddle and its ends in our DFT code, with the learned potential PET-MAD choosing the steps, 2 runs (65 atoms): 378 to 1,457 s each on 16 vCPUs (AMD EPYC, Intel Xeon).", "rev-vdW-DF2 relaxation of a slab in our DFT code (60 atoms): 35 s on 16 vCPUs (Intel Xeon).", "rev-vdW-DF2 single point on a slab in our DFT code, with a search for lower electronic states, 3 runs (60 to 65 atoms): 21 to 159 s each on 16 vCPUs (AMD EPYC, Intel Xeon).", "r²SCAN+rVV10 single point on a slab in our DFT code, with a search for lower electronic states, 2 runs (60 to 65 atoms): 94 to 195 s each on 16 vCPUs (Intel Xeon).", "optB88-vdW single point on a slab in our DFT code, with a search for lower electronic states, 2 runs (60 to 65 atoms): 38 to 44 s each on 16 vCPUs (AMD EPYC, Intel Xeon).", "RPBE single point on a slab in our DFT code, with a search for lower electronic states, 2 runs (60 to 65 atoms): 28 to 33 s each on 16 vCPUs (Intel Xeon).", "searches for saddles and their ends with a learned potential, and not DFT (65 atoms): 22 s on one shared H100.", "rev-vdW-DF2 force constants of an adsorbate by finite differences in our DFT code (65 atoms): 236 s on 16 vCPUs (AMD EPYC)."]}